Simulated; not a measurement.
{"formula": "La4Ga2O9", "space_group": "P2_1/c", "property": "surface energy and band edges", "of": {"face": "(0 1 1)", "termination": "O, with O at 0.15 Å and 2 Ga at 0.41 Å beneath it as cut"}, "method": {"name": "r²SCAN on a slab, with HSE06 for the band edges that are marked so", "program": "dft", "known_error": "In our tests on ten faces, ionisation energies were on average 0.4 eV off in HSE06 and 0.8 in r²SCAN, and up to 1.1 and 1.7 too low (MgO), and seven faces' affinities 0.3 and 0.4 eV off on average, and up to 0.9 and 1.2; the surface energy is untested."}, "notes": ["Those differ slightly, which adds to the error of any difference between the runs, and can by itself fail a check.", "The band edges are the crystal's own, and leave out the face's states in the gap.", "The cut breaks 6.4 La–O (2.43 to 2.55 Å) and 3.2 Ga–O (1.83 to 1.84 Å) bonds per nm², for the two new faces together.", "The slab is bare and stoichiometric. A learned potential (PET-OMat) chose its cut and starting positions, from which r²SCAN relaxed it, with its middle held. A reconstruction may have been missed.", "The remaining notes are on the crystal's structure and ground state.", "The gap in r²SCAN is typically 20 to 30% too narrow, by our tests."], "structure": {"cell": {"a": 7.985, "b": 11.212, "c": 11.615, "beta": 109.49}, "sites": [["La", "4e", 0.0222, 0.0982, 0.2867], ["La", "4e", 0.1665, 0.6233, 0.5734], ["La", "4e", 0.336, 0.1242, 0.915], ["La", "4e", 0.4745, 0.5847, 0.1915], ["Ga", "4e", 0.1537, 0.1894, 0.6185], ["Ga", "4e", 0.2787, 0.6922, 0.8704], ["O", "4e", 0.0707, 0.0094, 0.8992], ["O", "4e", 0.0659, 0.7479, 0.883], ["O", "4e", 0.1369, 0.2281, 0.4626], ["O", "4e", 0.2039, 0.037, 0.6776], ["O", "4e", 0.2675, 0.7194, 0.2333], ["O", "4e", 0.2769, 0.5365, 0.8237], ["O", "4e", 0.285, 0.2182, 0.2487], ["O", "4e", 0.4246, 0.0017, 0.105], ["O", "4e", 0.4234, 0.7329, 0.0222]], "relaxed_in": "r²SCAN", "starting_structure": "a measured one from the Crystallography Open Database", "slab": {"atoms": 180, "thickness_A": 23.5, "surface_cell": {"a": 7.99, "b": 16.14, "gamma": 76.1}}}, "values": {"surface_energy_J_per_m2": 0.99, "ionisation_energy_eV": 5.73, "electron_affinity_eV": 1.39, "ionisation_energy_hse06_eV": 6.37, "electron_affinity_hse06_eV": 1.04, "gap_at_face_eV": 2.67, "filled_surface_states_above_valence_top_eV": 0.82, "empty_surface_states_below_conduction_bottom_eV": 0.86, "tensile_surface_stress_averaged_over_directions_N_per_m": 0.4, "outer_atoms_move_out_from_slab_middle_A": {"O": 0.09}}, "ground_state": {"method": "r²SCAN", "program": "dft", "energy_above_hull_meV_per_atom": 0, "magnetic_order": "none"}, "notes_on_the_results": {"notes": ["Another cut of this face gives 1.08 J/m²."]}, "run_times": {"this_property": ["The learned potential PET-OMat, first guess at the structure, which DFT may not use (60 atoms): 15 s on 4 vCPUs (AMD EPYC).", "The learned potential PET-OMat, screening and relaxations of candidate slabs, 5 runs: from 13 s (at most 128 atoms) to 20 min (at most 200 atoms, 5 faces) on 16 vCPUs (AMD EPYC), summing to 51 min.", "r²SCAN relaxation in a fixed cell, 8 runs (cell with vacuum): from 65 s (60 atoms, 6 k-points, 7 steps) to 9.3 min (300 atoms, 2 k-points, 6 steps) on 16 vCPUs (AMD EPYC), summing to 25 min.", "r²SCAN single point, 15 runs: from 14 s (60 atoms, 18 k-points) to 5.3 min (300 atoms, 2 k-points, cell with vacuum) on 16 vCPUs (AMD EPYC), summing to 23 min.", "r²SCAN single point with band energies, 6 runs: from 11 s (60 atoms, 6 k-points, bands at 1 k-point) to 12 min (300 atoms, 2 k-points, bands at 10 k-points, cell with vacuum) on 16 vCPUs (AMD EPYC), summing to 32 min.", "HSE06 single point (60 atoms, 6 k-points): 38 s on 32 vCPUs (AMD EPYC).", "HSE06 single point, out of memory (180 atoms, 2 k-points, cell with vacuum): 96 s on 16 vCPUs (AMD EPYC).", "HSE06 single point, 2 runs (120 atoms, 2 k-points, cell with vacuum): 82 min to 2.9 h each on 32 vCPUs.", "HSE06 single point (60 atoms, 4 k-points, cell with vacuum): 68 min on 16 vCPUs (AMD EPYC).", "Together these used 189 vCPU-hours.", "These runs were for 4 cuts of its faces together."]}}